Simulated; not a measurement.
{"formula": "Ni6In2C", "space_group": "P4/mmm", "property": "electric field gradients and quadrupole couplings", "method": {"name": "r²SCAN", "program": "our DFT code", "known_error": "In our tests on 74 crystals, none a known magnet or with a U, 83 quadrupole couplings lay typically 10% from the measured ones, but small ones can be far off, and in four salts with nearly degenerate d orbitals Fe's Mössbauer splittings were mostly 1.6 to 3 times too large."}, "notes": ["The gradients are for atoms at rest. Vzz is the tensor's principal value of largest size. A coupling is the size of eQVzz/h, for the isotope's tabulated quadrupole moment Q (Stone, IAEA, INDC(NDS)-0833, 2021). A site's number counts its element's sites in the structure's order.", "Spin–orbit coupling is left out, which can move the gradients at and beside In. In our tests it moved some heavy elements' by next to nothing, and Bi's in Bi₂Se₃ by over half.", "The gradients are those of the magnetic state, whose order, uneven filling of the orbitals or slight distortion can give a site a gradient or an asymmetry that the structure's symmetry forbids. Where it makes a site's atoms differ, the largest is given. An NQR line leaves out the hyperfine field of that order, which would split it."], "caution": "Some of these results are doubtful; see the notes after them.", "values": {"sites": {"Ni1": {"Vzz_1e21_V_per_m2": -1.87, "asymmetry": 0.44, "isotope": "61Ni", "quadrupole_coupling_size_MHz": 7.31, "highest_NQR_line_MHz": 3.77}, "Ni2": {"Vzz_1e21_V_per_m2": 1.2, "asymmetry": 0.4, "isotope": "61Ni", "quadrupole_coupling_size_MHz": 4.72, "highest_NQR_line_MHz": 2.42}, "Ni3": {"Vzz_1e21_V_per_m2": 2.81, "asymmetry": 0.0, "isotope": "61Ni", "quadrupole_coupling_size_MHz": 11.0, "highest_NQR_line_MHz": 5.5}, "In": {"Vzz_1e21_V_per_m2": 0.4, "asymmetry": 0.0, "Vzz_axis": "along c", "isotope": "115In", "quadrupole_coupling_size_MHz": 7.51, "highest_NQR_line_MHz": 1.25}, "C": {"Vzz_1e21_V_per_m2": 0.03}}}, "structure": {"cell": {"a": 3.81, "c": 7.398}, "sites": [["Ni", "2e", 0, 0.5, 0.5], ["Ni", "2f", 0, 0.5, 0], ["Ni", "2g", 0, 0, 0.254], ["In", "2h", 0.5, 0.5, 0.2603], ["C", "1a", 0, 0, 0]], "relaxed_in": "r²SCAN", "starting_structure": "a calculated one from the Materials Project"}, "ground_state": {"method": "r²SCAN", "program": "our DFT code", "energy_above_hull_meV_per_atom": 50, "magnetic_order": "ferromagnetic", "kind_of_order_is_decided_in_this_method": false}, "notes_on_the_results": {"notes": ["By Löwdin's projections, In's p orbital along the axis of Vzz holds 0.83 electrons, and the two across it 0.85 each on average. These counts move charge from anions to cations, so they compare only between sites with like neighbours, and to about 0.03 electron. In our tests an imbalance of under 0.2 electron followed the gradient poorly.", "The gradient at Ni1, Ni2 and Ni3 is less sure than the known error says. In our repeats of gradients over 0.3 × 10²¹ V/m² that passed our other checks, our DFT code's and VASP's sizes differed by over a quarter at 17 of 48 sites of Ni and 12 of 44 of Ir, against 4% of all others.", "At Ni1, Ni2, Ni3 and C, a coarser mesh of k-points may change the gradient by up to a quarter, or by 0.04 × 10²¹ V/m² where it is small.", "At C the asymmetry comes out as 0.00. Only Vzz is given as a value, and it shows only that the gradient is near zero, since in a metal so small a one may be mostly the k-mesh's noise.", "The remaining notes are on the crystal's structure and ground state.", "The crystal lies 50 meV per atom above another structure of this formula, one built by analogy with a form of Ni₆In₂N, in space group Fm-3m.", "The magnetic order is undecided, since the lowest states are too close to rank with confidence. DFT often gives a metal weak moments that the real one lacks, so this one's may not be real."]}, "run_times": {"this_property": ["Our DFT code, r²SCAN single point with electric field gradients, 2 runs (9 atoms, spin-polarised): 50 s (1,728 k-points) and 85 s (3,600 k-points) on 16 vCPUs (AMD EPYC).", "Our DFT code, r²SCAN single point (9 atoms, 810 k-points, spin-polarised): 1.8 min on 4 vCPUs (Intel Xeon).", "Together these used 43 vCPU-minutes."]}}